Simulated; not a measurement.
{"formula": "CaIn2Ge2", "space_group": "P-3m1", "property": "orbital make-up of the electronic states", "method": {"name": "r²SCAN, with Löwdin's projections of the states", "program": "our DFT code", "known_error": "In our tests on 61 crystals, our DFT code and VASP agreed within 0.05 eV on a centre and 1 point on a share nine times in ten, but another choice of orbitals often changes a share by 10 to 60% of itself, and typically moves a centre by 0.1 eV, or by 0.3 for an early metal's d and 0.7 for a metal's p."}, "notes": ["Our DFT code projects the states on free atoms' orbitals, made orthogonal by Löwdin's method, and our own script averages over energy, so counts and shares are approximate.", "A shell's centre is the mean energy of the middle 80% of its filled states, over all its element's atoms, and its marks are the means around their 10% and 90% points. Its count includes its share of the bonds, so a formally empty shell has one too.", "Energies are from the Fermi level, and states are counted down to −17 eV. A shell may have gaps between its marks, so its centre is a mean and needn't be a level. Weight in a distant band can pull a mark far out, and the centre too.", "Densities of states are of both spins, and are converged to about 5%, except beside narrow peaks and in dips. Those at the Fermi level are averaged over about 0.1 eV, so beside a steep edge they take in its tail.", "The rest of the states lies in shells that aren't named, such as most elements' outer s, or in no orbital, as between the atoms. Most metals' empty p shells aren't projected on, so their neighbours' counts and shares take in part of that weight.", "The empty d shell of Ca is projected on for the shares, and not for the counts.", "The d shell of Ca is wide enough to take in part of the neighbours' states, so its weight at the Fermi level can be too high.", "These states are calculated without spin–orbit coupling, which would split In 5p."], "values": {"filled_shells": {"In 5s": {"electrons_per_atom": 1.0, "centre_eV": -6.41, "lower_mark_eV": -10.4, "upper_mark_eV": -3.3}, "In 5p": {"electrons_per_atom": 1.8, "centre_eV": -4.49, "lower_mark_eV": -9.6, "upper_mark_eV": -1.5}, "Ge 4s": {"electrons_per_atom": 1.4, "centre_eV": -8.57, "lower_mark_eV": -10.5, "upper_mark_eV": -4.2}, "Ge 4p": {"electrons_per_atom": 3.3, "centre_eV": -2.78, "lower_mark_eV": -5.9, "upper_mark_eV": -1.0}}, "states_at_the_fermi_level_per_eV_per_atom": 0.089, "mean_states_per_eV_per_atom_in_ranges_from_the_fermi_level": {"−1.5 to 0 eV": 0.3, "−0.3 to 0 eV": 0.07, "0 to 0.3 eV": 0.11, "0 to 1.5 eV": 0.36}, "shares_at_the_fermi_level_percent": {"Ge 4p": 45, "In 5s": 19, "In 5p": 14, "Ca 3d": 9, "Ge 4s": 6, "the rest": 6}, "states_at_the_fermi_level_per_eV_per_atom_of_its_element": {"Ca 3d": 0.042, "In 5s": 0.042, "In 5p": 0.032, "Ge 4s": 0.013, "Ge 4p": 0.1}}, "structure": {"cell": {"a": 4.441, "c": 7.338}, "sites": [["Ca", "1a", 0, 0, 0], ["In", "2d", "1/3", "2/3", 0.3598], ["Ge", "2d", "1/3", "2/3", 0.7607]], "relaxed_in": "r²SCAN", "starting_structure": "a calculated one from the Alexandria database"}, "ground_state": {"method": "r²SCAN", "program": "our DFT code", "energy_above_hull_meV_per_atom": 0, "magnetic_order": "none"}, "notes_on_the_results": {"notes": ["Within 1.5 eV of the Fermi level the density of states, per eV and atom and averaged over about 0.1 eV, is highest (0.75) at −1.40 eV. Within 1.5 eV of the Fermi level it is lowest (0.063) at −0.10 eV."]}, "run_times": {"this_property": ["Our DFT code, r²SCAN single point with density of states, 2 runs (5 atoms, 405 k-points, 2,601-point k-mesh for the density of states): 29 to 31 s each on 4 vCPUs (AMD EPYC).", "Of these, the runs added for the analysis of the shells (methods run: r²SCAN) used 2.1 vCPU-minutes.", "Of these, the runs added for the analysis of the Fermi level (methods run: r²SCAN) used 1.9 vCPU-minutes.", "A calculation may also rest on runs that weren't added for it."]}}